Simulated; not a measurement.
{"formula": "Ba4Ag2Mn2O2(AsO3)(AsO4)3", "space_group": "P1", "property": "band gap", "method": {"name": "HSE06, without phonons or spin–orbit coupling", "program": "dft", "known_error": "In our tests on 44 magnetic insulators of 3d metals, HSE06 missed the measured gap, mostly an edge of absorption, by 0.7 eV on average, and was usually too wide."}, "notes": ["The least direct gap is taken within one spin.", "Excitations within a partly filled d shell can absorb light far below this gap.", "Coordinates of k are in the reciprocal axes of the conventional cell.", "The remaining notes are on the crystal's structure and ground state.", "r²SCAN+U can choose the wrong magnetic order, or give one to a crystal that really has none."], "caution": "The crystal's structure or ground state is in some doubt; see the notes after the results.", "values": {"band_gap_eV": 2.54, "gap_type": "indirect", "valence_top_at": "zone-boundary point k = (0, 0, 0.5)", "conduction_bottom_at": "zone-boundary point k = (0.5, −0.5, 0)", "least_direct_gap_eV": 2.77, "least_direct_gap_at": "Γ", "sizes_of_the_largest_moments_within_atomic_spheres_μB": {"Mn": 3.31}}, "structure": {"cell": {"a": 5.875, "b": 8.748, "c": 9.558, "alpha": 63.96, "beta": 90.03, "gamma": 90.14}, "sites": [["Ag", "1a", 0, 0, 0], ["Ag", "1a", 0.5252, 0.6663, 1.0021], ["Ba", "1a", 0.5455, 0.0705, 0.7359], ["Ba", "1a", 0.5332, 0.6147, 0.594], ["Ba", "1a", 0.9908, 0.0513, 0.3957], ["Ba", "1a", 1.0261, 0.5991, 0.2656], ["Mn", "1a", 0.2552, 0.3377, -0.002], ["Mn", "1a", 0.7586, 0.338, 0.9987], ["As", "1a", 0.0244, 0.7475, 0.8083], ["As", "1a", 0.5035, 0.3182, 0.3269], ["As", "1a", 0.4904, 0.9301, 0.1928], ["As", "1a", 1.0175, 0.3401, 0.679], ["O", "1a", -0.0925, 0.7892, 0.9587], ["O", "1a", 0.2558, 0.2934, 0.7916], ["O", "1a", 0.2667, 0.3639, 0.2125], ["O", "1a", 0.2803, 0.8548, 0.3254], ["O", "1a", 0.503, 0.1088, 0.4493], ["O", "1a", 0.5062, 0.48, 0.914], ["O", "1a", 0.4976, 0.4396, 0.4236], ["O", "1a", 0.5069, 0.1489, 0.1005], ["O", "1a", 0.4202, 0.8771, 0.0464], ["O", "1a", 0.7373, 0.8475, 0.2834], ["O", "1a", 0.7448, 0.3657, 0.2162], ["O", "1a", 0.774, 0.303, 0.7883], ["O", "1a", 0.7961, 0.8121, 0.6808], ["O", "1a", 1.004, 0.5192, 0.9073], ["O", "1a", 1.0068, 0.1923, 0.0808], ["O", "1a", 1.0189, 0.5482, 0.5555], ["O", "1a", 1.002, 0.2113, 0.5897]], "relaxed_in": "r²SCAN+U (U = 1.7 eV on Mn)", "starting_structure": "a calculated one from the Materials Project"}, "ground_state": {"method": "r²SCAN+U", "program": "dft", "energy_above_hull_meV_per_atom": 47, "band_gap_eV": 1.3, "magnetic_order": "ferromagnetic", "kind_of_order_is_decided_in_this_method": false}, "notes_on_the_results": {"notes": ["Both edges belong to the majority spin.", "The remaining notes are on the crystal's structure and ground state.", "The crystal's relaxation moved far from the starting structure.", "The magnetic order is undecided, since the lowest states are too close to rank with confidence.", "The gap depends on the order: in r²SCAN+U and on the same k-points, another state, with opposed spins and no net moment, has a gap that is 0.07 eV wider."]}, "run_times": {"this_property": ["HSE06 single point with band energies (29 atoms, 24 k-points, bands at 4 k-points, spin-polarised): 98 s on 32 vCPUs (AMD EPYC)."]}}